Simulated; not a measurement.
{"formula": "Mn5V(PO4)6", "space_group": "P1", "property": "effective masses", "method": {"name": "r²SCAN+U without spin–orbit coupling or phonons, as the bare bands' conductivity masses, averaged over each edge's carriers at 300 K", "program": "The DFT code and BoltzTraP2 26.3.1"}, "notes": ["A carrier's mass is the harmonic mean over directions.", "The distance to the next band is the least at one k-point, among the states within 0.1 eV of the edge.", "A density-of-states mass is that of one band with both spins which would hold as many carriers.", "The moments are held in their order, which a real crystal may have lost at 300 K. Another order, even of nearly the same energy, can halve or double a heavy mass.", "Values are capped at 50 mₑ. A heavier mass is only rough, and the interpolation's noise can make it far too light.", "These masses can depend strongly on the U, and with the same U two codes differed by a quarter in one of our tests. Real carriers in such a crystal may hop as small polarons, which are left out.", "Coordinates of k are in the reciprocal axes of the conventional cell.", "The remaining notes are on the crystal's structure and ground state.", "In our tests on oxides, the gap in r²SCAN with a U missed measured ones by 0.5 eV on average, and was about as often too wide as too narrow.", "r²SCAN+U can choose the wrong magnetic order, or give one to a crystal that really has none.", "With a U, an order of the d orbitals can distort a crystal far more than it really does."], "caution": "Some of these results are doubtful; see the notes after them.", "values": {"electron_mass_mₑ": 1.2, "electron_masses_by_direction_mₑ": {"at 3° from [110]": 0.82, "at 3° from [1−10]": 0.86, "at 2° from the normal to the ab plane": 46}, "electron_density_of_states_mass_mₑ": 1.5, "effective_density_of_conduction_states_at_300_K_per_cm3": 4.5e+19, "conduction_bottom_at": "zone-boundary point k = (0, 0, 0.5)", "distance_to_the_next_conduction_band_of_its_spin_eV": 0.24, "distance_to_the_conduction_bottom_of_the_other_spin_eV": 0.47, "hole_mass_mₑ": "over 50", "hole_masses_by_direction_mₑ": {"at 9° from the normal to the ab plane": 34, "at 14° from a": "over 50", "at 15° from b": "over 50"}, "hole_density_of_states_mass_mₑ": 15, "effective_density_of_valence_states_at_300_K_per_cm3": 1.4e+21, "valence_top_at": "near k = (0.07, 0.1, −0.23)", "distance_to_the_next_valence_band_of_its_spin_eV": 0.02, "distance_to_the_valence_top_of_the_other_spin_eV": 0.05}, "structure": {"cell": {"a": 8.344, "b": 8.432, "c": 8.528, "alpha": 60.42, "beta": 61.22, "gamma": 89.98}, "sites": [["Mn", "1a", 0, 0, 0], ["Mn", "1a", 0.0672, 0.3502, 0.2964], ["Mn", "1a", 0.499, 0.4976, 0.007], ["Mn", "1a", 0.5671, 0.8534, 0.2906], ["Mn", "1a", 0.6382, 0.2082, 0.5865], ["V", "1a", 0.1356, 0.7133, 0.58], ["P", "1a", 0.3169, 0.8088, 0.0894], ["P", "1a", 0.3201, 0.3941, 0.7932], ["P", "1a", 0.3241, 0.1108, 0.4925], ["P", "1a", 0.8039, 0.8875, 0.515], ["P", "1a", 0.8161, 0.3139, 0.7968], ["P", "1a", 0.8294, 0.6107, 0.0716], ["O", "1a", 0.0038, 0.6839, 0.8446], ["O", "1a", 0.131, 0.8409, 0.1078], ["O", "1a", 0.1379, 0.2308, 0.9246], ["O", "1a", 0.1414, 0.0678, 0.6919], ["O", "1a", 0.3082, 0.6114, 0.1139], ["O", "1a", 0.3138, 0.4157, 0.9671], ["O", "1a", 0.3167, 0.7757, 0.2864], ["O", "1a", 0.3184, 0.2772, 0.3], ["O", "1a", 0.3214, 0.5897, 0.6274], ["O", "1a", 0.3301, 0.9416, 0.4635], ["O", "1a", 0.4981, 0.9658, 0.891], ["O", "1a", 0.5032, 0.3656, 0.6585], ["O", "1a", 0.5087, 0.1601, 0.4757], ["O", "1a", 0.6319, 0.3514, 0.9176], ["O", "1a", 0.6317, 0.7289, 0.7382], ["O", "1a", 0.6396, 0.5404, 0.1043], ["O", "1a", 0.7768, 0.9009, 0.3459], ["O", "1a", 0.8049, 0.1201, 0.9724], ["O", "1a", 0.8085, 0.7777, 0.102], ["O", "1a", 0.8267, 0.083, 0.4896], ["O", "1a", 0.8318, 0.3031, 0.6147], ["O", "1a", 0.8608, 0.4529, 0.235], ["O", "1a", 0.9958, 0.8506, 0.4787], ["O", "1a", 0.9972, 0.4723, 0.6831]], "relaxed_in": "r²SCAN+U (U = 1.7 eV on Mn and 1 eV on V)", "starting_structure": "a calculated one from the Materials Project"}, "ground_state": {"method": "r²SCAN+U", "program": "dft", "energy_above_hull_meV_per_atom": 41, "magnetic_order": "ferrimagnetic"}, "notes_on_the_results": {"notes": ["Holes, whose edge lies at a point near k = (0.07, 0.1, −0.23): 34.2 mₑ at 9° from the normal to the ab plane, 69 at 14° from a and 99 at 15° from b, with a harmonic mean of 56. Their density-of-states mass, that of one band with both spins which would hold as many carriers as all their valleys do, is 14.9 mₑ. At the edge's own wavevector, the next band of its spin lies 0.07 eV lower. Among the states within 0.1 eV of the edge, that vertical distance falls to about 0.02 eV. The other spin's edge lies about 0.05 eV lower.", "HSE06 puts the valence top at zone-boundary point k = (0, 0.5, 0), so the holes' masses may differ from these.", "The gap of these bands, 0.87 eV, is well under HSE06's, 2.10, but HSE06 can overstate the gaps of such compounds, so either may be the nearer.", "The remaining notes are on the crystal's structure and ground state.", "The crystal's relaxation began in space group R3 with 36 atoms in the primitive cell, and didn't keep that symmetry."], "on_the_method": {"known_error": "We have no test on magnets or on bands as narrow as its holes', whose masses depend strongly on the functional and the U, and whose real carriers often hop as small polarons."}}, "run_times": {"this_property": ["r²SCAN+U single point with band energies, 6 runs (36 atoms, 5×5×5 k-mesh, spin-polarised): from 1.7 min (bands at 1 k-point) to 6.5 min (bands at 320 k-points) on 16 vCPUs (AMD EPYC), summing to 28 min.", "BoltzTraP2, band interpolation and Boltzmann transport (36 atoms, 8 bands, 592 irreducible k-points): 5 s on 4 vCPUs (AMD EPYC).", "Together these used 7.5 vCPU-hours."]}}